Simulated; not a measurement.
{"formula": "K4U5O15(TeO3)2", "space_group": "P-1", "property": "orbital make-up of the electronic states", "method": {"name": "r²SCAN, with Löwdin's projections of the states", "program": "our DFT code", "known_error": "In our tests on 61 crystals, our DFT code and VASP agreed within 0.05 eV on a centre and 1 point on a share nine times in ten, but another choice of orbitals often changes a share by 10 to 60% of itself, and typically moves a centre by 0.1 eV, or by 0.3 for an early metal's d and 0.7 for a metal's p."}, "notes": ["Our DFT code projects the states on free atoms' orbitals, made orthogonal by Löwdin's method, and our own script averages over energy, so counts and shares are approximate.", "A shell's centre is the mean energy of the middle 80% of its filled states, over all its element's atoms, and its marks are the means around their 10% and 90% points. Its count includes its share of the bonds, so a formally empty shell has one too.", "What a shell has below the lowest energy that is counted, as in the 2s bands of N, O and F, is left out, so its count can be short.", "Energies are from the valence-band top, and states are counted down to −12 eV, or −17 for K 3p and Te 5s. A shell may have gaps between its marks, so its centre is a mean and needn't be a level. Weight in a distant band can pull a mark far out, and the centre too.", "In reality the 5f states of U are much changed by spin–orbit coupling and by correlation, which are left out, so their figures are only a rough guide.", "The shares of the highest filled and the lowest empty state are means over any states that are degenerate with them. Those within 0.3 eV can differ, since a flatter band nearby can outweigh that state.", "The rest of the states lies in shells that aren't named, such as most elements' outer s, or in no orbital, as between the atoms. Most metals' empty p shells aren't projected on, so their neighbours' counts and shares take in part of that weight.", "The d shell of U is wide enough to take in part of the neighbours' states, so its weight in the filled states can be too high.", "These states are calculated without spin–orbit coupling, which would split Te 5p.", "The remaining notes are on the crystal's structure and ground state.", "Where empty 5f levels set the gap, that in r²SCAN can be far narrower than a hybrid functional's, and we haven't tested it against measurement.", "With spin–orbit coupling a gap in r²SCAN is usually too narrow, so it needn't be nearer the real one than the gap without."], "caution": "The crystal's structure or ground state is in some doubt; see the notes after the results.", "structure": {"cell": {"a": 6.952, "b": 7.137, "c": 11.455, "alpha": 99.78, "beta": 94.39, "gamma": 100.15}, "sites": [["K", "2i", 0.3017, 0.1604, 0.7332], ["K", "2i", 0.4379, 0.7059, 0.9157], ["U", "1a", 0, 0, 0], ["U", "2i", 0.126, 0.5696, 0.1803], ["U", "2i", 0.2241, 0.1242, 0.3153], ["Te", "2i", 0.3189, 0.6821, 0.4846], ["O", "1c", 0, 0.5, 0], ["O", "2i", 0.0089, 0.8707, 0.6235], ["O", "2i", 0.0832, 0.8755, 0.1625], ["O", "2i", 0.1164, 0.4738, 0.7649], ["O", "2i", 0.1319, 0.2468, 0.1514], ["O", "2i", 0.2367, 0.8249, 0.3738], ["O", "2i", 0.2477, 0.0089, 0.9513], ["O", "2i", 0.2926, 0.4715, 0.3571], ["O", "2i", 0.3765, 0.6163, 0.1331], ["O", "2i", 0.4115, 0.2292, 0.5094], ["O", "2i", 0.468, 0.1231, 0.266]], "relaxed_in": "r²SCAN", "starting_structure": "a calculated one from the Materials Project"}, "values": {"filled_shells": {"K 3p": {"electrons_per_atom": 6.0, "centre_eV": -11.56, "lower_mark_eV": -11.9, "upper_mark_eV": -11.4}, "U 6d": {"electrons_per_atom": 1.7, "centre_eV": -3.44, "lower_mark_eV": -4.7, "upper_mark_eV": -2.4}, "U 5f": {"electrons_per_atom": 2.5, "centre_eV": -2.03, "lower_mark_eV": -3.2, "upper_mark_eV": -0.7}, "Te 5s": {"electrons_per_atom": 1.3, "centre_eV": -8.48, "lower_mark_eV": -9.8, "upper_mark_eV": -1.7}, "Te 5p": {"electrons_per_atom": 1.9, "centre_eV": -4.47, "lower_mark_eV": -5.6, "upper_mark_eV": -1.7}, "O 2p": {"electrons_per_atom": 4.6, "centre_eV": -2.5, "lower_mark_eV": -4.4, "upper_mark_eV": -0.9}}, "shares_within_0.3_eV_of_the_valence_band_top_percent": {"O 2p": 72, "U 5f": 18, "the rest": 9}, "shares_within_0.3_eV_of_the_conduction_band_bottom_percent": {"U 5f": 95, "O 2p": 2, "Te 5p": 1, "U 6d": 1, "the rest": 1}, "shares_of_the_highest_filled_state_percent": {"O 2p": 70, "U 5f": 20, "the rest": 10}, "shares_of_the_lowest_empty_state_percent": {"U 5f": 98, "O 2p": 1}}, "ground_state": {"method": "r²SCAN", "program": "our DFT code", "energy_above_hull_meV_per_atom": 0, "magnetic_order": "none"}, "notes_on_the_results": {"notes": ["The highest energy at which K 3p holds most of the states is −11.24 eV, and the next band begins 1.35 eV above that.", "The remaining notes are on the crystal's structure and ground state.", "The ground state's band edges weren't searched for again with spin–orbit coupling, so its gap with that may be too wide."]}, "run_times": {"this_property": ["Our DFT code, r²SCAN single point with density of states (32 atoms, 48 k-points, 320-point k-mesh for the density of states): 2.7 min on 16 vCPUs (AMD EPYC)."]}}